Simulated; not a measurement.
{"formula": "GdTbO2Br2", "space_group": "P4mm", "property": "effective masses", "method": {"name": "r²SCAN+rVV10 without spin–orbit coupling or phonons, as the bare bands' conductivity masses, averaged over each edge's carriers at 300 K", "program": "Our DFT code and BoltzTraP2 26.3.1"}, "notes": ["A carrier's mass is the harmonic mean over directions.", "The distance to the next band is the least at one k-point, among the states within 0.1 eV of the edge.", "Spin–orbit coupling on its heavy atoms can change the masses markedly.", "Real 4f levels, which are left out, can lie within the gap, and then take the place of a band edge.", "The moments are held in their order, which a real crystal may have lost at 300 K. Another order, even of nearly the same energy, can halve or double a heavy mass.", "Values are capped at 50 mₑ. A heavier mass is only rough, and the interpolation's noise can make it far too light.", "The remaining notes are on the crystal's structure and ground state.", "Tb is calculated as trivalent, with its 4f electrons held in the core, so their moment and levels are left out. Its PAW file is pslibrary's, regenerated with an added f projector that was set by agreement with VASP.", "Tb's filled 4f level can really lie above the anions' bands, and narrow the gap greatly.", "The gap in r²SCAN+rVV10 is usually too narrow, unless a real 4f level lies inside it.", "r²SCAN+rVV10 can choose the wrong magnetic order, or give one to a crystal that really has none."], "caution": "Some of these results are doubtful; see the notes after them.", "values": {"electron_mass_mₑ": "over 50", "electron_masses_by_direction_mₑ": {"in the ab plane": "over 50", "along c": "over 50"}, "electron_density_of_states_mass_mₑ": 27, "effective_density_of_conduction_states_at_300_K_per_cm3": 3.5e+21, "distance_to_the_next_conduction_band_of_its_spin_eV": 0.0, "hole_mass_mₑ": 1.8, "hole_masses_by_direction_mₑ": {"in the ab plane": 2.2, "along c": 1.3}, "hole_density_of_states_mass_mₑ": 2.0, "effective_density_of_valence_states_at_300_K_per_cm3": 6.9e+19, "distance_to_the_next_valence_band_of_its_spin_eV": 0.04}, "structure": {"cell": {"a": 3.862, "c": 8.137}, "sites": [["Gd", "1a", 0, 0, 0], ["Tb", "1b", 0.5, 0.5, 0.2831], ["O", "2c", 0.5, 0, 0.1439], ["Br", "1a", 0, 0, 0.4805], ["Br", "1b", 0.5, 0.5, 0.8033]], "relaxed_in": "r²SCAN+rVV10", "starting_structure": "a calculated one from the Open Quantum Materials Database"}, "ground_state": {"method": "r²SCAN+rVV10", "program": "our DFT code", "energy_above_hull_meV_per_atom": 1, "magnetic_order_without_the_4f_moments_of_Tb": "antiferromagnetic"}, "notes_on_the_results": {"notes": ["Electrons: 66 mₑ in the ab plane and 70 along c, with a harmonic mean of 67. Their density-of-states mass, with all bands and valleys, is 26.7 mₑ. At the edge's own wavevector, the next band of its spin lies 0.05 eV higher. Among the states within 0.1 eV of the edge, that vertical distance falls to zero.", "The conduction bottom is probably gadolinium's empty 4f level, as it chiefly was in 161 of the 162 similar crystals with such heavy electrons whose edges we analysed. The electrons' masses then depend strongly on where that level falls, and in one repeat a second code's was nearly three times as heavy.", "The magnetic cell is twice as large as the crystal's primitive cell. That folds the bands, so the next band can be the same one, brought from another wavevector."], "on_the_method": {"known_error": "We have no test on magnets or on bands as narrow as its electrons', whose masses depend strongly on the functional, and whose real carriers often hop as small polarons."}}, "run_times": {"this_property": ["Our DFT code, r²SCAN+rVV10 single point with band energies, 6 runs (12 atoms, 150 k-points, spin-polarised): from 12 s (bands at 19 k-points) to 45 s (bands at 320 k-points) on 16 vCPUs, summing to 2.4 min.", "BoltzTraP2, band interpolation and Boltzmann transport (12 atoms, 24 bands, 339 irreducible k-points): 16 s on 4 vCPUs (Intel Xeon).", "Together these used 39 vCPU-minutes."]}}